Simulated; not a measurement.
{"formula": "C12H14MgN4O10", "space_group": "P-1", "property": "spin–orbit splittings at the band edges", "method": {"name": "r²SCAN with spin–orbit coupling", "program": "dft", "known_error": "In our tests on 11 semiconductors with no atom heavier than tellurium, r²SCAN's split-off energies were typically 5% under the measured ones (in Carrier and Wei, arXiv:cond-mat/0403409), while its gaps are usually too narrow, and its spin splittings have had only one test against measurement (Sakano et al., arXiv:1205.3005)."}, "notes": ["The bands, and so the gap, were made self-consistent with spin–orbit coupling, with no atom moved.", "The crystal has an inversion, which with time reversal keeps every level twofold, so no band's spins are split.", "Coordinates of k are in the reciprocal axes of the conventional cell.", "The remaining notes are on the crystal's structure and ground state.", "In a crystal of molecules, the gap in r²SCAN+rVV10 was typically 35 to 45% narrower than by G₀W₀ in our tests."], "values": {"r²SCAN_gap_without_the_coupling_eV": 3.76, "r²SCAN_gap_with_the_coupling_eV": 3.76, "valence_top_at": "near k = (0.33, 0, 0.17)", "conduction_bottom_at": "Γ", "valence_spin_splitting_meV": 0, "valence_spin_splitting_coefficient_α_eV_Å": 0, "conduction_spin_splitting_meV": 0, "conduction_spin_splitting_coefficient_α_eV_Å": 0}, "structure": {"cell": {"a": 4.819, "b": 8.826, "c": 9.276, "alpha": 105.82, "beta": 99.23, "gamma": 93.32}, "sites": [["Mg", "1a", 0, 0, 0], ["C", "2i", 0.0153, 0.6826, 0.3818], ["C", "2i", 0.0254, 0.5942, 0.2233], ["C", "2i", 0.0902, 0.8699, 0.6041], ["C", "2i", 0.1266, 0.239, 0.3949], ["C", "2i", 0.2369, 0.0189, 0.7149], ["C", "2i", 0.3178, 0.2596, 0.288], ["O", "2i", 0.1519, 0.0695, 0.8381], ["O", "2i", 0.2967, 0.1577, 0.1608], ["O", "2i", 0.27, 0.8214, 0.9961], ["O", "2i", 0.4372, 0.0876, 0.6774], ["O", "2i", 0.4949, 0.379, 0.3358], ["N", "2i", 0.1639, 0.3523, 0.5336], ["N", "2i", 0.172, 0.817, 0.4651], ["H", "2i", 0.0928, 0.5226, 0.8068], ["H", "2i", 0.0678, 0.3394, 0.853], ["H", "2i", 0.2435, 0.5813, 0.2084], ["H", "2i", 0.3311, 0.873, 0.4291], ["H", "2i", 0.3123, 0.4506, 0.5682], ["H", "2i", 0.3647, 0.8317, 0.0997], ["H", "2i", 0.4248, 0.8188, 0.9383]], "relaxed_in": "r²SCAN+rVV10", "starting_structure": "a measured one from the Crystallography Open Database"}, "ground_state": {"method": "r²SCAN+rVV10", "program": "dft", "energy_above_hull_meV_per_atom": 116, "magnetic_order": "none"}, "notes_on_the_results": {"notes": ["Without the coupling, neither edge is a threefold level that lies clear of the other bands, so no split-off energy is given."]}, "run_times": {"this_property": ["r²SCAN single point, 2 runs (41 atoms): 12 s (30 k-points) and 21 s (128 k-points) on 16 vCPUs (Intel Xeon).", "r²SCAN single point with band energies, 2 runs (41 atoms, 30 k-points): 22 s (bands at 22 k-points) and 29 s (bands at 109 k-points) on 16 vCPUs (Intel Xeon).", "r²SCAN+SOC single point with band energies (41 atoms, 30 k-points, with a search for the band edges over many further k-points): 59 s on 16 vCPUs (Intel Xeon).", "Together these used 38 vCPU-minutes."]}}